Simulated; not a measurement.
{"property": "binding of a point defect to a dislocation", "host": "SiC", "host_structure": "4H", "dislocation": "basal 30° Shockley partial", "burgers_vector": "1/3⟨1-100⟩, 1.78 Å long", "line": "⟨11-20⟩", "glide_plane": "(0001)", "core": "C core", "form": "glide set, with its core atoms paired along the line", "defect": "C vacancy", "series": ["Substitutes for C, and its vacancy, at the basal 30° Shockley partial (C core) in 4H-SiC, by defect", "C vacancy at the dislocations of 4H-SiC, by dislocation"], "definition": "The defect's energy in the perfect crystal less that at its best place found at the core, each over the same cell without it, so that a positive value means attraction. The defect is defined by the atoms added and removed, and may take any shape. The main value has the Fermi level at the middle of each method's own gap, and on each side the charge that HSE06 makes stable there, among those found. The cores' own bands keep their filling.", "cell": "A periodic cell of 896 atoms, 12.3 Å long along the line, has two straight dislocations of opposite sign, joined by a ribbon of single Shockley stacking fault. Each lies 17 Å from the nearest other, and the cell was strained to cancel its mean stress, except along the line. The two cores are chemically unlike. One dislocation takes the defect.", "method": "Plane-wave PAW DFT in our DFT code, at 0 K, with no vibrations or spin–orbit coupling. Every run has a cutoff of 330 eV (the middle of its fade, and below the program's default for many elements) and Gaussian smearing of 0.01 eV. r²SCAN relaxed the structures, at its own lattice. The values in HSE06 and a dielectric-dependent r²SCAN hybrid (15.1% exact exchange, which is 1/ε∞ in r²SCAN) are single points on those. Each supercell's energy follows our DFT code's search for lower electronic states, magnetic ones included. The reference is a perfect supercell of 896 atoms with the same length along the line. Forces are under 0.02 eV/Å, at the k-point (¼, ¼, ¼). Charged cells have Kumagai and Oba's correction, with r²SCAN's static permittivity (a mean of 10.0), and the two cells are aligned by the potential at the atoms farthest from the cores. A charge counts only where our own test finds its carriers bound to the defect, and not spread through the cell or along a core. A carrier that only a hybrid's own relaxation would trap is missed.", "search": "At the core the learned potential PET-MAD made 62 relaxations, from unlike sites and from random leaps. At each charge of the main search another learned potential relaxed 42 starts. In 80 more in all, a neighbour had filled the vacancy. DFT relaxed 12 structures: the lowest of those and some sites picked for their strain or bonding, and at other charges its own lowest and some with a bond opened. The perfect crystal was searched likewise, with 13 in DFT.", "known_errors": "This kind of calculation missed its small check against measurements. In Si, r²SCAN binds neutral O 44% and neutral B 90% more strongly than measured, and neutral Au 53% more weakly, though measurements average over sites. A weaker check of sites, mostly against images of nitride alloys, passed with 9 of 10: in eight cases in GaN, AlN and diamond (four from one experiment) r²SCAN puts the solute on the observed side of the core, as its size alone would, and in GaN it picks the dislocation that gathers more Al, but not the one that gathers more Mg. Binding energies in other hosts, and the charge levels, are unchecked. In 15 repeats, a cell with 1.8 times the atoms changed r²SCAN's binding by 0.025 eV (3%) on average, and by up to 0.08 eV (20%) for a charged dopant in GaAs. In 5, a longer line changed it by 0.016 eV (1%) on average. In 29 random cases, two searches from different seeds, one twice as wide and neither with exchanges of atoms, gave main values within 0.05 eV in 25. For a vacancy and an interstitial in SiC they differed by 0.6 and 0.7 eV (19 and 66%). In 6 cases the energy at some charge differed by over 0.1 eV, so the other charges and the levels are less sure. On 67 bindings in 14 semiconductors, r²SCAN in VASP differed by 0.024 eV (2%) on average, and at most by 0.18 eV (43%), for Cu in InP. That leaves out five in which VASP ended in another spin state, and those in which it gave no value. In 58 tests of r²SCAN, PBEsol and RPBE on small cells, these settings gave forces within 0.5% of those at 600 eV with the default cores.", "charge": {"at_the_core": 0, "in_the_perfect_crystal": 2}, "binding_energy_eV": {"r²SCAN": 3.7, "HSE06": 3.29, "dielectric-dependent r²SCAN hybrid": 3.62}, "agreement": "All find attraction. They span 0.41 eV, or 12% of their mean size.", "by_charge": {"+2": {"r²SCAN at the core": "changes the other dislocation's bonds, probably by passing carriers to it", "r²SCAN in the perfect crystal": "4 Si at 2.00–2.07 Å from the defect's middle, 0.0 μB"}, "+1": {"r²SCAN at the core": "3 Si at 1.74–2.04 Å from the defect's middle, 1.0 μB", "r²SCAN in the perfect crystal": "4 Si at 1.91–1.94 Å from the defect's middle, 1.0 μB", "binding_eV": {"r²SCAN": 3.22, "HSE06": 3.08}}, "0": {"r²SCAN at the core": "3 Si at 1.72–2.01 Å from the defect's middle, 0.0 μB", "r²SCAN in the perfect crystal": "4 Si at 1.82–1.86 Å from the defect's middle, 0.0 μB", "binding_eV": {"r²SCAN": 3.76, "HSE06": 3.55}}, "−1": {"r²SCAN at the core": "3 Si at 1.62–2.05 Å from the defect's middle, 1.0 μB, but not stable while the clean core is neutral, so the core itself may hold these carriers", "r²SCAN in the perfect crystal": "4 Si at 1.52–1.87 Å from the defect's middle, 1.0 μB"}, "−2": {"r²SCAN at the core": "3 Si at 1.56–2.02 Å from the defect's middle, 0.0 μB, but not stable while the clean core is neutral, so the core itself may hold these carriers", "r²SCAN in the perfect crystal": "4 Si at 1.18–1.86 Å from the defect's middle, 0.0 μB"}}, "charge_levels": {"about": "Transitions between the charges that count, in eV above the perfect crystal's valence edge, so with no shallow, hydrogen-like ones. HSE06 has only the charges that r²SCAN makes stable in or near its gap, at the core or in the crystal. The core's are given only within the window in which the clean core stays neutral, as judged by the clean array's bands and by opening a bond to trap two carriers. Here it's narrowed by a deeper trap, which separate runs found by relaxing a guest's charged form without the guest.", "r²SCAN": {"crystal's_gap": 2.61, "in_the_perfect_crystal": {"+2/+1": 1.23, "+1/0": 1.44, "0/−1": 2.24, "−1/−2": 2.36}, "window": [0.44, 1.7], "at_the_core": {"+1/0": 0.9}, "binding_eV_with_the_Fermi_level_at_the_window's_ends": [2.43, 3.76]}, "HSE06": {"crystal's_gap": 3.14, "in_the_perfect_crystal": {"+2/+1": 1.67, "+1/0": 1.73, "0/−1": 2.73, "−1/−2": 2.74}, "window": [0.46, 2.39], "at_the_core": {"+1/0": 1.26}, "binding_eV_with_the_Fermi_level_at_the_window's_ends": [1.87, 3.55]}}, "by_place": {"about": "r²SCAN's binding at each unlike place that it relaxed, with the charge 0 there and in the perfect crystal. The crystal has hexagonal and cubic sites, and the reference is the lower, so a place of the other sort includes their difference.", "columns": ["x from the core's middle (Å)", "y", "the clean site's volume (% over the crystal's)", "nearest atoms", "binding (eV)"], "rows": [[0.0, -0.5, -3.6, "3 Si at 1.72–2.01 Å from the defect's middle", 3.76], [0.0, -0.5, -4.3, "3 Si at 1.71–2.02 Å from the defect's middle", 3.75], [-8.5, 9.8, -0.5, "4 Si at 1.83–1.87 Å from the defect's middle", 0.12, "between the dislocations"]]}, "structures_in_r²SCAN": {"about": "Of the main states. Atoms are given in Å from the middle of the defect, with z along the line, and at the core y normal to (0001). The crystal's nearest neighbours are 1.89 Å apart.", "clean_core": {"period_ang": 6.16, "in_6.16_ang_of_line": {"rings_of_3_4_5_or_7_atoms": {"5": 3}, "atoms_without_their_four_usual_neighbours": {"C bonded to 1 C and 3 Si": 2}}, "shortest_and_longest_bonds_ang": {"Si–C": [1.81, 1.98], "C–C": [1.74, 1.74]}, "least_and_greatest_bond_angle_deg": [89, 128]}, "at_the_core": {"ang_from_the_core's_middle": 0.5, "side": "the extra half-plane's (compressed)", "clean_site's_Voronoi_volume_percent_over_the_crystal's": -3.6, "clean_site's_neighbours": {"C": 1, "Si": 3}, "electron's_potential_energy_at_the_clean_site_over_the_far_atoms'_eV": -0.55, "nearest_atoms": "3 Si at 1.72–2.01 Å from the defect's middle", "ang_off_its_site": 0.0, "host_atoms_that_moved_over_0.3_bonds": 1, "moment_added_to_the_cell_muB": 0.0, "atoms": ["Si -1.54 0.71 -0.28", "Si 0.04 -1.74 -0.65", "Si 1.58 0.72 -1.01", "C -0.01 0.04 2.33", "C 2.49 0.14 0.56", "C 0.90 -2.39 0.85", "Si 1.56 0.77 2.10", "C -2.54 0.15 1.17", "C -1.34 2.59 -0.07", "C -1.72 -2.35 -0.52", "Si 0.01 -1.75 2.43", "C -2.36 0.14 -1.94", "C 1.38 2.61 -1.28", "Si 2.63 -1.74 0.71", "Si -1.57 0.77 2.73", "Si -2.59 -1.73 1.07", "C 0.87 -2.33 -2.25"]}, "in_the_perfect_crystal": {"nearest_atoms": "4 Si at 2.00–2.07 Å from the defect's middle", "ang_off_its_site": 0.0, "host_atoms_that_moved_over_0.3_bonds": 0, "moment_added_to_the_cell_muB": 0.0, "charge_correction_eV": 0.28, "atoms": ["Si -0.94 0.67 -1.63", "Si -0.94 0.67 1.63", "Si 1.88 0.67 0.00", "Si 0.00 -2.07 0.00", "C 2.65 -0.01 1.54", "C -2.66 -0.01 -1.52", "C -2.66 -0.01 1.52", "C 2.65 -0.01 -1.54", "C 0.01 -0.01 -3.07", "C 0.01 -0.01 3.07", "C 0.89 -2.50 -1.54", "C 0.89 -2.50 1.54", "C -1.78 -2.50 0.00", "C -0.89 2.52 -1.53", "C -0.89 2.52 1.53", "C 1.77 2.52 0.00", "Si 0.00 3.16 0.00"]}}, "run_times": ["r²SCAN relaxation of the host alone in the dipole's cell, with a search for lower electronic states, in our DFT code (896 atoms): 552 s on 32 vCPUs (AMD EPYC).", "a search of a defect's sites and shapes, with the learned potential PET-MAD, 2 runs (896 atoms): 217 to 324 s each on 16 vCPUs (AMD EPYC, Intel Xeon).", "r²SCAN relaxation of the defect in the dipole's cell, with a search for lower electronic states, in our DFT code, 7 runs (895 atoms): 767 to 2,548 s each on 32 vCPUs (AMD EPYC, Intel Xeon).", "relaxations with a learned potential, and not DFT, 20 runs (895 atoms): 6 to 18 s each on one shared H100.", "r²SCAN relaxation of the defect in the dipole's cell, with a search for lower electronic states, in our DFT code, 5 runs (895 atoms): 34 to 148 s each on one H100.", "HSE06 single point of the defect in the dipole's cell, with a search for lower electronic states, in our DFT code, 3 runs (895 atoms): 55 to 63 s each on one H200.", "HSE06 single point of the host alone in the dipole's cell, with a search for lower electronic states, in our DFT code (896 atoms): 57 s on one H200.", "HSE06 single point of the defect in the dipole's cell, with a search for lower electronic states, in our DFT code (895 atoms): 66 s on one H100.", "r²SCAN relaxation of carriers that the clean core traps, in the dipole's cell, with a search for lower electronic states, in our DFT code, 2 runs (896 atoms): 652 to 792 s each on 32 vCPUs (AMD EPYC).", "HSE06 single point of carriers that the clean core traps, in the dipole's cell, with a search for lower electronic states, in our DFT code (896 atoms): 57 s on one H200.", "dielectric-dependent r²SCAN hybrid single point of the defect in the dipole's cell, with a search for lower electronic states, in our DFT code (895 atoms): 83 s on one H200.", "dielectric-dependent r²SCAN hybrid single point of the host alone in the dipole's cell, with a search for lower electronic states, in our DFT code (896 atoms): 78 s on one H200.", "r²SCAN relaxation of the host alone in the perfect supercell, with a search for lower electronic states, in our DFT code (896 atoms): 455 s on 32 vCPUs (AMD EPYC).", "r²SCAN relaxation of the defect in the perfect supercell, with a search for lower electronic states, in our DFT code, 11 runs (895 atoms): 725 to 3,381 s each on 32 vCPUs (AMD EPYC, Intel Xeon).", "r²SCAN relaxation of the defect in the perfect supercell, with a search for lower electronic states, in our DFT code, 2 runs (895 atoms): 45 to 78 s each on one H100.", "HSE06 single point of the defect in the perfect supercell, with a search for lower electronic states, in our DFT code, 5 runs (895 atoms): 57 to 67 s each on one H200.", "HSE06 single point of the host alone in the perfect supercell, with a search for lower electronic states, in our DFT code (896 atoms): 61 s on one H200.", "dielectric-dependent r²SCAN hybrid single point of the defect in the perfect supercell, with a search for lower electronic states, in our DFT code (895 atoms): 78 s on one H200.", "dielectric-dependent r²SCAN hybrid single point of the host alone in the perfect supercell, with a search for lower electronic states, in our DFT code (896 atoms): 88 s on one H100."]}